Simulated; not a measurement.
{"formula": "Ce15B8N25", "space_group": "R-3c", "property": "relaxed structure and ground state", "method": {"name": "r²SCAN+rVV10", "program": "dft", "in_general": "The crystal is relaxed with density functional theory in a plane-wave PAW code, using r²SCAN+rVV10, with spin. That is r²SCAN, a meta-GGA functional, with the nonlocal rVV10 term for dispersion forces. DFT starts from a learned potential's guess (PET-MAD or PET-OMat) where that lies near the starting structure, and from the starting structure too where the guess goes far. A few collinear magnetic orders are tried wherever a moment survives, and the relaxation keeps the starting symmetry unless such an order lowers it. All this is at 0 K, for perfectly ordered crystals, without zero-point energy, spin–orbit coupling or a Hubbard U."}, "notes": ["r²SCAN leaves the 4f electron of trivalent Ce at the Fermi level, which can make an insulator a metal. A partly filled 4f shell has several states in r²SCAN, and a calculation can end in one that is up to 0.1 eV per atom above the lowest."], "structure": {"cell": {"a": 14.133, "c": 20.873}, "sites": [["Ce", "18e", 0.1485, 0, 0.25], ["Ce", "36f", 0.0019, 0.2616, 0.8379], ["Ce", "36f", 0.0185, 0.1606, 0.0706], ["B", "12c", 0, 0, 0.1651], ["B", "36f", 0.0257, 0.4642, 0.6265], ["N", "6b", 0, 0, 0], ["N", "36f", -0.0014, 0.2074, 0.9546], ["N", "36f", 0.0076, 0.4824, 0.4222], ["N", "36f", 0.0199, 0.1108, 0.8343], ["N", "36f", 0.0487, 0.4568, 0.8211]], "relaxed_in": "r²SCAN+rVV10", "starting_structure": "a measured one from the Crystallography Open Database", "before_relaxation": {"space_group": "R-3c", "cell": {"a": 14.5, "c": 21.155}, "sites": [["Ce", "18e", 0.1494, 0, 0.25], ["Ce", "36f", 0.0018, 0.2597, 0.8373], ["Ce", "36f", 0.0161, 0.158, 0.0719], ["B", "12c", 0, 0, 0.165], ["B", "36f", 0.029, 0.469, 0.626], ["N", "6b", 0, 0, 0], ["N", "36f", 0.003, 0.207, 0.957], ["N", "36f", 0.0077, 0.4833, 0.4203], ["N", "36f", 0.0147, 0.1063, 0.8333], ["N", "36f", 0.044, 0.453, 0.821]]}}, "values": {"volume_Å3_per_atom": 12.54, "density_g_per_cm3": 7.0, "formation_energy_eV_per_atom": -1.66, "cohesive_energy_eV_per_atom": 6.57, "band_gap_eV": 0.0, "magnetic_order": "ferrimagnetic", "net_spin_moment_μB_per_formula_unit": 5.0, "largest_atomic_spin_moment_μB": 0.56}, "measured": ["The calculation began from the structure of COD 1511691 (Gaude et al., Journal of Solid State Chemistry, 1985, doi:10.1016/0022-4596(85)90311-1)."], "notes_on_the_results": {"notes": ["Relaxed Ce₁₅B₈N₂₅: space group R-3c, 96 atoms in the primitive cell, 12.54 Å³ per atom, 7.00 g/cm³", "Neighbours: Ce1 has 8 N at 2.39 to 2.74 Å, 4 B at 2.75 Å and 10 Ce at 3.63 to 3.75 Å. Ce2 has 8 N at 2.27 to 2.84 Å, 5 B (3 at 2.82 to 2.98 and 2 at 3.68 to 3.90 Å) and 9 Ce at 3.55 to 3.91 Å. Ce3 has 9 N at 2.32 to 2.97 Å, 5 B (3 at 2.89 to 2.94 and 2 at 3.74 to 3.88 Å) and 9 Ce at 3.55 to 3.91 Å. B1 and B2 have 3 N at 1.45 to 1.48 Å. N1 has 6 Ce at 2.61 Å. N2, N3 and N5 have 1 B at 1.45 to 1.48 Å and 5 Ce at 2.32 to 2.97 Å. N4 has 1 B at 1.45 Å and 5 Ce (2 at 2.27 to 2.39 and 3 at 2.68 to 2.81 Å).", "Formation energy: −1.660 eV per atom, from fcc Ce (space group Fm-3m), α-rhombohedral B (space group R-3m) and N₂ molecules.", "Magnetism: undecided, since a doubled cell would be over our limit of 160 atoms, and so no order that alternates from cell to cell was tried. The results here are for the lowest order that was found without doubling the cell, which is ferrimagnetic, with a net moment of 5.00 μB per formula unit (μ₀M = 0.097 T). There too, the lowest states are too close to rank with confidence. Spins are opposed in 1/3 of the Ce2–Ce3 pairs at 3.55 Å and in none of the Ce1–Ce2 pairs at 3.63 Å. The pairs that N bridges at over 140° are Ce–N–Ce at 5.10 to 5.43 Å (154 to 180°), 39% opposed. The moments within atomic spheres, whose radii are about 0.4 of each atom's shortest bond and so grow with it, are Ce1 0.50 and −0.54; Ce2 0.41 and −0.35; Ce3 0.55; N1 −0.07 μB.", "This is the lowest state found from 80 collinear starts. On the structure relaxed from parallel spins, rougher runs with fewer k-points give the states these energies in meV per Ce, by the share of pairs that are opposed: parallel, 0; 2/3 of Ce2–Ce3 at 3.56 Å, 1/3 at 5.10 Å, 2/3 of Ce1–Ce3 at 5.15 Å and 1/3 at 5.19 Å, +1.9; all of Ce2–Ce3 at 3.56 Å, none at 5.10 Å, all of Ce1–Ce3 at 5.15 Å and none at 5.19 Å, +1.9. The order that ends lowest has 1/3 of Ce2–Ce3 at 3.56 Å, 1/3 at 5.10 Å, 1/3 of Ce1–Ce3 at 5.15 Å and 1/3 at 5.19 Å opposed. With each relaxed and with the full k-points, this state lies 0.7 meV per Ce below parallel spins. The list leaves out further states, from +2.1 up.", "Band gap (r²SCAN+rVV10): none, or under 0.05 eV, as the valence and conduction bands touch or nearly do. The density of states at the Fermi level, averaged over about 0.1 eV, is 0.71 per eV per atom. Its spin polarisation is 90%, in favour of the majority spin. It is a half-metal: the minority spin has a gap of 0.17 eV, with the Fermi level 0.09 eV above the gap's lower edge. But the average reaches an edge of that gap, so the polarisation isn't a half-metal's 100% in the other spin, and the crystal may only be near one."]}, "run_times": {"this_calculation": ["The learned potential PET-MAD, first guess at the structure, which DFT may not use (96 atoms): 20 s on 4 vCPUs (AMD EPYC).", "r²SCAN+rVV10 single point, 23 runs (96 atoms): from 1.8 min (32 k-points, light settings) to 2.5 h (72 k-points, spin-polarised) on 16 vCPUs, summing to 10 h.", "r²SCAN+rVV10 single point, 62 runs (96 atoms, 32 k-points, spin-polarised, light settings): 18 min to 3.7 h each on 32 vCPUs, summing to 82 h.", "r²SCAN+rVV10 relaxation, 3 runs (96 atoms, 50 k-points): from 16 min (8 steps) to 1.8 h (spin-polarised, 8 steps) on 16 vCPUs (AMD EPYC), summing to 3.0 h.", "r²SCAN+rVV10 relaxation (96 atoms, 50 k-points, spin-polarised, 11 steps): 11 h on 32 vCPUs (AMD EPYC).", "r²SCAN+rVV10 single point, with its SCF unconverged, 62 runs (96 atoms, spin-polarised): from 16 min to 1.8 h (both of those: 32 k-points, light settings) on 16 vCPUs, summing to 45 h.", "r²SCAN+rVV10 single point, with its SCF unconverged, 2 runs (96 atoms, 108 k-points, spin-polarised): 1.7 to 6.0 h each on 32 vCPUs.", "r²SCAN+rVV10 relaxation, with its SCF unconverged, 2 runs (96 atoms, 50 k-points, spin-polarised): 41 to 62 min each on 32 vCPUs (AMD EPYC).", "r²SCAN+rVV10 relaxation, with its SCF unconverged (96 atoms, 50 k-points, spin-polarised): 54 min on 16 vCPUs (AMD EPYC).", "r²SCAN+rVV10 relaxation, out of memory (96 atoms, 50 k-points, spin-polarised): 20 s on 32 vCPUs (AMD EPYC).", "r²SCAN+rVV10 single point, out of memory, 2 runs (96 atoms, spin-polarised): 5 s (72 k-points) and 8 s (108 k-points) on 32 vCPUs (Intel Xeon).", "r²SCAN+rVV10 single point with band energies, 2 runs (96 atoms, 72 k-points, spin-polarised): 79 min (bands at 15 k-points) and 2.2 h (bands at 75 k-points) on 16 vCPUs (Intel Xeon).", "Together these used 4280 vCPU-hours."]}}